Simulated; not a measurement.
{"guest": "Cl", "face": "tetragonal WSi₂(112)", "about": "Cl in place of Si, from the face inwards. That bears on whether it gathers at the face of a growing film of WSi2, or is buried in it. The face was cut from the crystal with a = 3.23, c = 7.86 Å, with Si outermost. Its outer atoms shift off their symmetric places, in patterns that lie within 0.02 eV a cell of one another.", "method": "Plane-wave PAW DFT in VASP 6.6.1, with its usual datasets at 450 eV. rev-vdW-DF2 made the structures, from the proposals of the learned potential PET-MAD. RPBE, BEEF-vdW and r²SCAN+rVV10 are single points on those, with all lengths scaled to each one's own lattice. The face is an ideal one, in a small cell with no other defect, and energies are electronic unless they say otherwise. The slab is W20Si48, 10.4 Å thick with its lowest 20 atoms held, in a cell of 0.83 nm² by 24 Å. Its k-mesh is 3×2 shifted for structures and 4×4 shifted for energies, which are extrapolated from a Gaussian smearing of 0.2 eV, and have a dipole correction. The slab's runs have no spin, and each state was tested for a magnet from one start in rev-vdW-DF2. Against rev-vdW-DF2's, lengths are +0.5% in RPBE, +0.0% in BEEF-vdW, -0.6% in r²SCAN+rVV10. The guest is counted from HCl less ½ H2, in the gas, and the atom that it replaces from solid Si, which needn't be in equilibrium with this compound.", "search": "One Si atom was replaced in each of 4 of its planes. At each site, PET-MAD relaxed 32 starts up to 1.5 Å off the site, and DFT the lowest one or two that stayed within 2.4 Å of it and left the other atoms on theirs. Any structure in which whole planes of the film had slid was set aside, even if lower, since these values are for the unfaulted film. The guest may be lower between the atoms, on top of the face, or where a neighbour has filled the site, none of which is sought here, and nor is any barrier.", "known_errors": ["Our check against measurements, mostly quoted ones, had only lone atoms in pure metals, with no halogen and only two on a lattice site. It added the interstitials' zero-point energies. For the deepest H's energy against the enthalpy of solution in the bulk, in 14 cases (H), rev-vdW-DF2 was off by a mean 0.11 eV (24% of their mean size), and by 21% in the changes between them, which met our mark. The first figure is 42% in RPBE, 52% in BEEF-vdW and 23% in r²SCAN+rVV10. For the face's state against the deepest, beside the enthalpy of segregation, in 15 cases (C, S, Si and H), rev-vdW-DF2 was off by a mean 0.29 eV (23% of their mean size), and by 56% in the changes between them, which missed our mark. The first figure is 25% in RPBE, 25% in BEEF-vdW and 30% in r²SCAN+rVV10. Those on a lattice site were off by 0.70 eV (50%) and 0.75 eV (79%), against measurements that we had marked beforehand as weak.", "In random samples, the differences between a case's states and tops moved by a mean 0.01 eV (1% of their mean size) and at most 0.10 eV, in 174 cases, with two more k-points each way in rev-vdW-DF2. Lone atoms' formation energies then moved by a mean 0.01 eV (1% of their mean size) and at most 0.14 eV, in 171 cases. The Bader charges' grid wasn't tested.", "Our DFT code, a second code with its own datasets, differed on the energies between states and tops by a mean 0.02 eV (1% of their mean size) and at most 0.14 eV, in 122 cases, and in r²SCAN+rVV10 by a mean 0.02 eV (1% of their mean size) and at most 0.15 eV, in 122 cases. It didn't repeat the formation energies.", "On lattice sites, a larger slab moved those differences in rev-vdW-DF2 by a mean 0.11 eV (13% of their mean size) and at most 0.53 eV, in 18 cases, and the formation energies by a mean 0.09 eV (5% of their mean size) and at most 0.59 eV, in 20 cases.", "Between the atoms, a larger slab moved those differences in rev-vdW-DF2 by a mean 0.08 eV (4% of their mean size) and at most 0.37 eV, in 9 cases, and the formation energies by a mean 0.05 eV (4% of their mean size) and at most 0.20 eV, in 9 cases.", "With three times the starts, on the same potential, 1 of 119 states and 1 of 15 tops were new or over 0.05 eV lower."], "sites": [{"site_under_the_outermost_atoms_Å": 0.0, "the_guest_lies": "beside or over the vacancy, rather than in it", "formation_energy_eV": {"rev-vdW-DF2": -0.52, "RPBE": -0.06, "BEEF-vdW": -0.4, "r²SCAN+rVV10": -0.43, "range": "0.46 eV, 130% of their mean size", "signs": "agree"}, "energy_over_that_at_4.4_Å_eV": {"rev-vdW-DF2": -4.27, "RPBE": -4.61, "BEEF-vdW": -4.68, "r²SCAN+rVV10": -4.71, "range": "0.44 eV, 10% of their mean size", "signs": "agree"}, "in_rev-vdW-DF2": {"move_off_the_site_Å": 1.53, "height_over_the_clean_face's_outermost_atoms_Å": 0.99, "nearest_neighbours_Å": {"W": [2.41]}, "bader_charge_e": -0.56, "largest_move_of_a_film_atom_Å": 0.3, "it_and_its_neighbours_Å": "Cl 0.00 0.00 0.99; W -0.01 -1.09 -1.15"}}, {"site_under_the_outermost_atoms_Å": 0.5, "the_guest_lies": "beside or over the vacancy, rather than in it", "formation_energy_eV": {"rev-vdW-DF2": -0.38, "RPBE": 0.06, "BEEF-vdW": -0.25, "r²SCAN+rVV10": -0.43, "range": "0.49 eV, 175% of their mean size", "signs": "differ"}, "energy_over_that_at_4.4_Å_eV": {"rev-vdW-DF2": -4.13, "RPBE": -4.49, "BEEF-vdW": -4.53, "r²SCAN+rVV10": -4.71, "range": "0.58 eV, 13% of their mean size", "signs": "agree"}, "in_rev-vdW-DF2": {"move_off_the_site_Å": 1.83, "height_over_the_clean_face's_outermost_atoms_Å": 0.85, "nearest_neighbours_Å": {"Si": [2.25], "W": [2.57]}, "bader_charge_e": -0.67, "largest_move_of_a_film_atom_Å": 0.48, "it_and_its_neighbours_Å": "Cl 0.00 0.00 0.85; Si -1.54 -1.42 0.02; W -1.10 1.07 -1.21"}}, {"site_under_the_outermost_atoms_Å": 2.5, "the_guest_lies": "in the site", "formation_energy_eV": {"rev-vdW-DF2": 3.63, "RPBE": 4.51, "BEEF-vdW": 4.2, "r²SCAN+rVV10": 4.22, "range": "0.88 eV, 21% of their mean size", "signs": "agree"}, "energy_over_that_at_4.4_Å_eV": {"rev-vdW-DF2": -0.12, "RPBE": -0.04, "BEEF-vdW": -0.07, "r²SCAN+rVV10": -0.07, "range": "0.08 eV, of values near zero", "signs": "agree"}, "in_rev-vdW-DF2": {"move_off_the_site_Å": 0.04, "height_over_the_clean_face's_outermost_atoms_Å": -2.48, "nearest_neighbours_Å": {"W": [2.55, 2.61, 2.62, 2.62, 2.64], "Si": [2.69, 2.7, 2.76, 2.76, 2.78]}, "bader_charge_e": -0.67, "largest_move_of_a_film_atom_Å": 0.41, "it_and_its_neighbours_Å": "Cl 0.00 0.00 -2.48; W 0.00 2.23 -1.24; W -2.26 1.12 -3.13; W 2.27 1.13 -3.13; W 0.00 0.01 -5.10; W 0.00 -2.32 -1.22; Si 0.00 2.34 -3.82; Si 0.00 -2.34 -3.83; Si 2.32 -1.15 -1.52; Si -2.33 -1.15 -1.53; Si -0.27 -0.13 0.28"}}, {"site_under_the_outermost_atoms_Å": 4.4, "the_guest_lies": "in the site", "formation_energy_eV": {"rev-vdW-DF2": 3.75, "RPBE": 4.55, "BEEF-vdW": 4.28, "r²SCAN+rVV10": 4.28, "range": "0.80 eV, 19% of their mean size", "signs": "agree"}, "in_rev-vdW-DF2": {"move_off_the_site_Å": 0.24, "height_over_the_clean_face's_outermost_atoms_Å": -4.19, "nearest_neighbours_Å": {"W": [2.45, 2.51, 2.62, 2.84, 2.94], "Si": [2.63, 2.73, 2.8, 2.81, 2.93]}, "bader_charge_e": -0.67, "largest_move_of_a_film_atom_Å": 0.35, "it_and_its_neighbours_Å": "Cl 0.00 0.00 -4.19; W -0.08 2.21 -3.14; W -0.07 -2.27 -3.11; W 2.18 1.14 -5.08; Si 2.31 -1.16 -3.71; Si -2.44 -1.14 -3.73; Si -0.11 2.29 -5.80; Si -0.09 -2.30 -5.80; W -2.41 1.18 -5.11; Si -0.08 0.08 -1.26; W -0.09 0.04 -7.13"}}], "doubts": ["Some of these results are doubtful; see the notes after them."], "notes_on_the_results": {"doubts": ["The state at 0.0 Å isn't the lowest that was found. A structure with the guest over 2.4 Å from the site lies 0.17 eV lower, in rev-vdW-DF2 on the structures' mesh, and such structures weren't sought for themselves.", "The state at 0.5 Å has a whole plane of the film shifted sideways by 0.3 Å, so its energy may depend on the slab's size.", "The state at 0.5 Å isn't the lowest that was found. A structure with the guest over 2.4 Å from the site lies 0.04 eV lower, in rev-vdW-DF2 on the structures' mesh, and such structures weren't sought for themselves.", "The state at 2.5 Å isn't the lowest that was found. A structure with one of the film's atoms moved by over 1.5 Å lies 2.01 eV lower, in rev-vdW-DF2 on the structures' mesh, and such structures weren't sought for themselves."]}, "run_times": ["rev-vdW-DF2 single points on a crystal at several volumes in VASP, 2 runs (2 to 3 atoms): 327 to 395 s each on 16 vCPUs (AMD EPYC, Intel Xeon).", "RPBE single points on a crystal at several volumes in VASP, 2 runs (2 to 3 atoms): 23 to 76 s each on 16 vCPUs (AMD EPYC, Intel Xeon).", "BEEF-vdW single points on a crystal at several volumes in VASP, 2 runs (2 to 3 atoms): 395 to 552 s each on 16 vCPUs (AMD EPYC).", "r²SCAN+rVV10 single points on a crystal at several volumes in VASP, 2 runs (2 to 3 atoms): 250 to 367 s each on 16 vCPUs (AMD EPYC).", "a search with the learned potential PET-MAD, 5 runs (68 atoms): 54 to 108 s each on 16 vCPUs (AMD EPYC, Intel Xeon).", "rev-vdW-DF2 relaxation of a slab in VASP, with the learned potential PET-MAD choosing the steps, 10 runs (68 atoms): 466 to 1,139 s each on 16 vCPUs (AMD EPYC, Intel Xeon).", "rev-vdW-DF2 single point on a slab in VASP, with Bader's charges by critic2, 5 runs (68 atoms): 570 to 833 s each on 16 vCPUs (AMD EPYC).", "RPBE, BEEF-vdW and r²SCAN+rVV10 single points on a slab in VASP, 5 runs (68 atoms): 2,686 to 4,189 s each on 16 vCPUs (AMD EPYC).", "rev-vdW-DF2 test for spin in VASP, 5 runs (68 atoms): 1,015 to 1,936 s each on 16 vCPUs (AMD EPYC).", "rev-vdW-DF2 relaxation of a molecule, and its single points in four functionals, in VASP, 2 runs (2 atoms): 132 to 182 s each on 16 vCPUs (AMD EPYC)."]}